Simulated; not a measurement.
{"material": "amorphous SiO₂/largely crystalline HfO₂ with an oxide layer of 75% Dy and 25% Gd", "family": "dipole layers between amorphous silica and largely crystalline hafnia", "design": {"dopant": "Gd", "codopant": "Dy", "share": 75}, "added_cations_1e14_per_cm2": {"Dy": 5.44, "Gd": 1.81}, "method": "Learned potentials made this structure. NEP89 quenched the two films, and PET-MAD relaxed them, and then, with every mass set to 25 u, melted the middle of the stack at 5000 K, held it at 3200 K for 4.5 ps, cooled it to 1400 K in 9 ps and then to 100 K, and relaxed it. r²SCAN in VASP at 420 eV (PAW, Γ point, dipole correction) then relaxed it for up to 12 steps, towards 0.12 eV/Å. Atoms tagged 0 stayed where the potentials put them, and those tagged 2 moved as one body. A threshold shift is the vacuum step of a blank, which is the same stack with a layer of HfO₂, less this stack's. The learned potential is poor for open 4f shells, so it melted Y in place of Dy, and only the DFT relaxation tells the two apart. There Dy is trivalent, with its 4f electrons held in the core, so their levels are left out of the gap. The learned potential is poor for open 4f shells, so it melted Y in place of Gd, and only the DFT relaxation tells the two apart. There Gd is trivalent, with its 4f electrons held in the core, so their levels are left out of the gap. Our DFT code has no PAW file of Eu, Gd or Yb with 4f in the core, so VASP calculated these cells. The undoped ones are our DFT code's.", "check_against_measurements": "This method missed its check: for six elements, differences between mean shifts were 0.32 V off, where 0.25 was allowed and predicting no change gives 0.44. That supports a large change's direction, and not its size. The other quantities are unchecked. Measured with Dy alone, in other stacks: about −0.25 V from a 1 nm cap, of which an unknown share reached the interface (Van Elshocht et al., Journal of Vacuum Science and Technology B 27, 209, 2009). Measured with Gd alone, in other stacks: about −0.35 V from a cap of unknown dose, though +0.11 V without the gate's silicon overlayer (Caraveo-Frescas et al., Applied Physics Letters, 2012).", "limits": "There is no silicon channel, gate metal or fixed charge, and the layer was put at the interface by hand. The potentials have no explicit long-range electrostatics. PET-MAD's energies favour large dipoles more than r²SCAN's do, so it probably exaggerates differences between layers. The slab's free faces can set its gap. The melt's height is fixed by an assumed volume for each oxide, which the added thickness mostly repeats.", "note": "This is one small glass. Its step scatters from glass to glass by 0.6 to 1.2 V, depending on the layer, so only the mean of many is a prediction. A state's shares are of its weight inside VASP's PAW spheres, and another division would give other shares.", "caution": "Some of these results are doubtful; see the notes after them.", "zero_of_the_shifts": "The blank only adds HfO₂ to HfO₂, which should shift nothing, yet its vacuum step lies 0.26 ± 0.05 V from that of the stack with no layer, for an unknown cause. So the zero of these shifts is unsure by about that much, and those from the blank were mostly more negative than the measured ones.", "threshold_shift_of_all_cells_V": {"mean": -0.451, "standard_error": 0.075, "cells": 128, "mean_from_the_stack_with_no_layer": -0.186}, "r2SCAN": {"vacuum_step_hafnia_less_silica_eV": -1.759, "slab_gap_eV": 3.901, "highest_filled_state_shares": {"Si": 0.0, "O": 0.95, "Hf": 0.0, "Dy": 0.02, "Gd": 0.03}, "lowest_empty_state_shares": {"Si": 0.0, "O": 0.14, "Hf": 0.86, "Dy": 0.0, "Gd": 0.0}, "threshold_shift_V": -0.216, "largest_force_left_eV_per_angstrom": 0.322, "dopants": {"Dy": {"effective_coordination_number": 5.83, "oxygen_bond_angstrom": 2.29, "share_of_its_oxygens_on_Si": 0.48, "share_of_its_oxygens_on_Hf": 0.67}, "Gd": {"effective_coordination_number": 5.9, "oxygen_bond_angstrom": 2.343, "share_of_its_oxygens_on_Si": 0.69, "share_of_its_oxygens_on_Hf": 0.62}}, "Si_O_Si_bridges": 39, "oxygens_on_one_Si": 18, "O_O_bonds": 0}, "structure_from_the_learned_potentials": {"cell_angstrom": [10.5, 10.5, 29.0], "elements": "Si Si O O O Si O Si Si O O Si O O Si O O O O O O Si O O Si Si Si Si O O O Si O O O O Si O Si O O O O O Si O O O Si O O Si O Si O O Si O O O Si O Si O O O O O Si O Si O O O O Hf O Hf O Hf O O Hf O Hf Hf O O Hf O O O Hf O Hf O Hf O O O Hf O Hf O Hf Hf O Hf O O O O O O O O O O O O Hf O O O O Hf Hf O O Hf O O O Hf Hf Hf O Hf O O Hf O O O Dy Dy Gd O Dy O O Dy O O Gd Dy O Dy O O O O O O", "tags": "01101100010001111011011010111101100111011111110010010011101000001100010021211111222212222112121221111122111221211121212122121212122221222111221111111111111111111111", "positions_angstrom": [[5.265, 9.789, 6.118], [7.46, 5.81, 9.192], [10.201, 4.857, 13.463], [4.364, 3.748, 6.522], [8.598, 5.277, 10.237], [3.591, 0.728, 12.689], [2.082, 4.79, 7.173], [4.171, 7.804, 8.131], [0.012, 1.104, 6.844], [2.036, 8.577, 11.083], [4.382, 6.175, 7.85], [0.307, 8.926, 5.853], [2.952, 1.602, 7.327], [8.104, 2.089, 13.076], [9.046, 8.634, 11.335], [10.404, 3.591, 11.162], [8.105, 7.112, 14.992], [5.263, 8.869, 7.495], [5.969, 1.055, 15.8], [9.064, 10.19, 11.898], [6.665, 4.502, 8.643], [1.37, 7.398, 11.954], [1.81, 2.92, 9.079], [0.81, 10.486, 5.956], [8.59, 0.539, 13.218], [8.231, 9.89, 6.09], [0.736, 4.462, 12.273], [6.526, 6.86, 11.797], [3.89, 10.492, 14.124], [10.296, 7.896, 12.199], [0.596, 0.721, 8.342], [6.908, 10.225, 15.523], [1.135, 6.229, 16.231], [3.448, 6.298, 5.482], [4.139, 8.991, 5.191], [7.727, 7.975, 11.928], [3.262, 9.49, 10.461], [8.282, 2.772, 9.474], [2.056, 1.378, 8.66], [1.348, 5.826, 11.54], [9.269, 8.377, 9.734], [9.408, 5.012, 16.021], [6.462, 6.702, 10.121], [0.062, 4.408, 18.215], [9.412, 3.921, 9.883], [4.221, 10.238, 11.552], [1.498, 8.148, 5.062], [10.365, 4.466, 8.649], [0.4, 4.876, 16.67], [6.758, 9.815, 5.431], [2.825, 8.132, 7.272], [6.564, 3.063, 9.388], [8.307, 6.558, 7.942], [2.994, 7.885, 5.665], [4.036, 8.328, 9.641], [2.742, 0.254, 9.59], [3.331, 3.377, 13.86], [8.932, 0.849, 6.481], [6.929, 5.482, 12.527], [9.318, 9.075, 5.164], [3.603, 5.219, 6.742], [0.397, 2.699, 6.734], [4.455, 2.186, 7.129], [5.073, 0.924, 6.292], [6.076, 3.02, 10.884], [1.908, 3.635, 13.088], [5.297, 2.321, 8.528], [10.45, 8.149, 7.271], [1.056, 3.74, 7.843], [5.192, 7.409, 12.526], [9.045, 8.014, 8.101], [8.076, 9.159, 7.523], [1.97, 5.63, 23.878], [7.601, 6.866, 17.885], [8.966, 5.63, 23.875], [8.885, 8.252, 18.747], [7.224, 4.388, 17.986], [3.807, 5.309, 19.594], [4.121, 1.351, 17.715], [7.29, 0.375, 19.775], [8.959, 2.82, 23.934], [1.964, 0.379, 23.884], [0.217, 1.671, 23.512], [0.221, 0.418, 21.929], [4.095, 10.417, 16.131], [8.972, 9.509, 22.415], [8.97, 0.381, 23.886], [0.216, 3.144, 22.126], [3.718, 6.919, 23.511], [7.002, 1.874, 18.476], [1.974, 9.733, 20.26], [5.467, 8.069, 23.938], [7.108, 5.639, 19.753], [5.463, 0.379, 23.871], [0.307, 0.405, 19.826], [7.225, 0.412, 21.928], [1.968, 4.257, 22.407], [3.299, 6.74, 18.332], [9.208, 1.638, 19.757], [1.837, 0.597, 16.209], [8.736, 3.051, 18.445], [8.769, 6.886, 20.184], [8.963, 4.255, 22.409], [7.204, 5.666, 21.928], [0.061, 5.66, 19.866], [3.566, 0.282, 19.535], [3.164, 8.572, 15.654], [5.461, 4.259, 22.411], [1.97, 2.822, 23.935], [3.694, 9.431, 18.065], [1.968, 8.072, 23.936], [0.234, 8.844, 15.563], [7.116, 9.28, 18.654], [5.383, 10.336, 20.242], [7.222, 8.39, 22.126], [1.921, 4.819, 20.264], [5.463, 5.627, 23.889], [9.038, 9.663, 20.307], [3.706, 0.41, 21.923], [3.672, 3.898, 18.043], [5.468, 9.501, 22.407], [5.46, 2.82, 23.935], [10.436, 9.803, 18.151], [3.719, 8.386, 22.118], [7.102, 3.84, 15.236], [3.713, 1.67, 23.504], [2.426, 2.528, 17.203], [3.715, 3.134, 22.11], [1.807, 1.57, 19.019], [7.217, 6.919, 23.512], [0.221, 8.39, 22.116], [0.222, 5.667, 21.924], [7.21, 3.14, 22.116], [10.125, 0.171, 16.302], [0.22, 6.923, 23.506], [1.969, 9.508, 22.409], [3.722, 5.663, 21.927], [7.342, 5.756, 16.108], [9.466, 2.111, 16.8], [5.76, 9.14, 15.96], [7.213, 1.673, 23.507], [8.973, 8.069, 23.938], [5.483, 6.743, 19.693], [8.243, 10.081, 16.409], [1.849, 8.06, 17.399], [5.35, 7.831, 17.832], [9.265, 3.149, 14.706], [0.232, 7.212, 18.66], [10.106, 6.884, 14.546], [9.876, 0.751, 14.288], [4.26, 4.687, 13.78], [1.719, 9.696, 14.155], [4.155, 2.268, 12.886], [3.513, 2.741, 15.386], [4.209, 6.901, 14.311], [6.251, 3.552, 12.895], [8.926, 4.342, 20.191], [5.668, 2.934, 16.983], [1.96, 7.494, 13.468], [1.098, 3.567, 16.044], [5.535, 4.316, 20.288], [2.0, 0.657, 12.602], [7.402, 10.206, 13.972], [5.429, 6.303, 16.126]]}, "structure_after_r2SCAN": {"cell_angstrom": [10.5, 10.5, 29.0], "elements": "Si Si O O O Si O Si Si O O Si O O Si O O O O O O Si O O Si Si Si Si O O O Si O O O O Si O Si O O O O O Si O O O Si O O Si O Si O O Si O O O Si O Si O O O O O Si O Si O O O O Hf O Hf O Hf O O Hf O Hf Hf O O Hf O O O Hf O Hf O Hf O O O Hf O Hf O Hf Hf O Hf O O O O O O O O O O O O Hf O O O O Hf Hf O O Hf O O O Hf Hf Hf O Hf O O Hf O O O Dy Dy Gd O Dy O O Dy O O Gd Dy O Dy O O O O O O", "tags": "01101100010001111011011010111101100111011111110010010011101000001100010021211111222212222112121221111122111221211121212122121212122221222111221111111111111111111111", "positions_angstrom": [[5.265, 9.789, 6.118], [7.463, 5.806, 9.174], [9.846, 4.795, 13.31], [4.364, 3.748, 6.522], [8.578, 5.229, 10.22], [3.174, 0.636, 12.629], [2.082, 4.79, 7.173], [4.171, 7.804, 8.131], [0.012, 1.104, 6.844], [1.843, 8.437, 10.681], [4.382, 6.175, 7.85], [0.307, 8.926, 5.853], [2.952, 1.602, 7.327], [7.684, 1.947, 12.918], [8.981, 8.553, 11.314], [10.281, 3.464, 11.093], [7.393, 6.936, 14.918], [5.263, 8.869, 7.495], [5.428, 0.756, 15.741], [8.649, 10.079, 11.758], [6.665, 4.502, 8.643], [1.3, 7.368, 11.766], [1.812, 2.919, 9.082], [0.81, 10.486, 5.956], [8.114, 0.396, 13.067], [8.231, 9.89, 6.09], [0.468, 4.43, 12.199], [6.51, 6.751, 11.797], [3.365, 10.41, 14.075], [10.332, 8.075, 12.206], [0.596, 0.721, 8.342], [6.368, 9.96, 15.323], [0.559, 6.095, 15.973], [3.448, 6.298, 5.482], [4.139, 8.991, 5.191], [7.939, 7.594, 12.087], [3.153, 9.407, 10.376], [8.237, 2.727, 9.378], [2.056, 1.378, 8.66], [1.045, 5.799, 11.452], [9.231, 8.313, 9.737], [8.858, 4.884, 15.774], [6.515, 6.732, 10.121], [-0.526, 4.221, 17.956], [9.355, 3.865, 9.81], [3.943, 10.108, 11.619], [1.498, 8.148, 5.062], [10.365, 4.466, 8.649], [-0.148, 4.74, 16.424], [6.758, 9.815, 5.431], [2.825, 8.132, 7.272], [6.549, 3.045, 9.349], [8.307, 6.558, 7.942], [2.994, 7.885, 5.665], [4.086, 8.308, 9.643], [2.764, 0.231, 9.531], [3.029, 3.343, 13.777], [8.932, 0.849, 6.481], [6.726, 5.321, 12.5], [9.318, 9.075, 5.164], [3.603, 5.219, 6.742], [0.397, 2.699, 6.734], [4.455, 2.186, 7.129], [5.073, 0.924, 6.292], [6.006, 2.967, 10.82], [1.616, 3.636, 13.039], [5.297, 2.321, 8.528], [10.45, 8.149, 7.271], [1.056, 3.74, 7.843], [5.226, 7.47, 12.427], [9.045, 8.014, 8.101], [8.076, 9.159, 7.523], [1.378, 5.358, 23.63], [7.036, 6.592, 17.75], [8.374, 5.358, 23.627], [8.319, 7.981, 18.554], [6.687, 4.122, 17.806], [3.215, 5.067, 19.39], [3.523, 1.15, 17.566], [6.71, 0.104, 19.538], [8.367, 2.548, 23.686], [1.372, 0.107, 23.636], [-0.375, 1.399, 23.264], [-0.372, 0.146, 21.68], [3.56, 10.192, 16.032], [8.38, 9.237, 22.167], [8.378, 0.109, 23.638], [-0.376, 2.872, 21.878], [3.126, 6.648, 23.262], [6.444, 1.628, 18.282], [1.394, 9.498, 20.036], [4.875, 7.797, 23.689], [6.539, 5.374, 19.543], [4.871, 0.107, 23.623], [-0.266, 0.143, 19.59], [6.633, 0.14, 21.68], [1.376, 3.985, 22.159], [2.708, 6.523, 18.176], [8.634, 1.356, 19.541], [1.308, 0.428, 16.03], [8.175, 2.766, 18.248], [8.204, 6.621, 19.991], [8.371, 3.983, 22.16], [6.612, 5.394, 21.68], [-0.523, 5.405, 19.628], [2.991, 0.063, 19.341], [2.645, 8.415, 15.534], [4.868, 3.987, 22.163], [1.378, 2.55, 23.687], [3.166, 9.205, 17.917], [1.376, 7.8, 23.688], [-0.298, 8.641, 15.299], [6.553, 9.032, 18.403], [4.811, 10.076, 20.014], [6.63, 8.118, 21.877], [1.324, 4.564, 20.042], [4.871, 5.355, 23.641], [8.455, 9.393, 20.075], [3.114, 0.138, 21.675], [3.061, 3.671, 17.89], [4.876, 9.229, 22.159], [4.868, 2.548, 23.687], [9.884, 9.528, 17.933], [3.127, 8.114, 21.87], [6.62, 3.566, 15.122], [3.12, 1.398, 23.256], [1.837, 2.327, 17.006], [3.123, 2.862, 21.862], [1.186, 1.333, 18.792], [6.625, 6.647, 23.264], [-0.372, 8.118, 21.867], [-0.37, 5.395, 21.675], [6.618, 2.868, 21.868], [9.6, -0.07, 16.109], [-0.372, 6.651, 23.258], [1.377, 9.236, 22.161], [3.13, 5.391, 21.678], [6.794, 5.463, 16.012], [8.975, 1.864, 16.634], [5.213, 8.825, 15.641], [6.621, 1.401, 23.258], [8.381, 7.798, 23.69], [4.916, 6.474, 19.498], [7.724, 9.831, 16.186], [1.284, 7.817, 17.192], [4.782, 7.581, 17.671], [8.892, 2.967, 14.513], [-0.368, 6.957, 18.43], [9.322, 6.804, 14.244], [9.394, 0.557, 14.134], [4.007, 4.614, 13.649], [1.246, 9.512, 13.952], [3.785, 2.164, 12.812], [3.078, 2.685, 15.293], [4.08, 6.96, 14.162], [5.9, 3.436, 12.811], [8.36, 4.07, 19.964], [5.089, 2.712, 16.818], [2.089, 7.526, 13.15], [0.539, 3.395, 15.825], [4.95, 4.052, 20.057], [1.597, 0.535, 12.418], [6.88, 10.084, 13.77], [4.891, 5.987, 16.096]]}, "notes_on_the_results": {"known_limit": "Where our DFT code holds a lanthanide's 4f shell in the core, it uses pslibrary's PAW files with an added f projector. That projector was set by agreement with VASP, so a repeat in VASP isn't wholly independent. "}, "run_times": ["melt and quench of 2 cells with the learned potential PET-MAD, 64 runs (164 atoms): 3,601 to 6,739 s each on 4 vCPUs (AMD EPYC).", "r²SCAN relaxation in VASP, 128 runs (164 atoms): 1,107 to 6,938 s each on 16 vCPUs (AMD EPYC, Intel Xeon).", "HSE06 single point in VASP, 4 runs (164 atoms): 1,391 to 2,169 s each on 16 vCPUs (AMD EPYC, Intel Xeon)."]}